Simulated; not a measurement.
{"formula": "GaTeCl", "space_group": "Pnnm", "property": "point defect", "of": {"defect": "Cr on Ga's site"}, "method": {"name": "HSE06 supercell at one k-point, with the atoms held where r²SCAN+rVV10 left them after a search in PBEsol, and corrected for its size", "program": "VASP 6.6.1, with our DFT code for the band gap and the permittivities, and pydefect 0.10.1 for the correction", "known_error": "Twelve levels of V to Ni in five semiconductors, none an oxide or halide, lay 0.2 eV too near the valence band on average and up to 0.75."}, "notes": ["Charges from +3 to −3 were calculated, in a supercell of 48 atoms whose images lie 10.0 Å apart. There, at one mean-value k-point, away from Γ, VASP relaxed 40 defect structures with PBEsol, and then, with r²SCAN+rVV10, the best at each charge that the defect held. A relaxation stops, often at its first step in the second functional, once it is predicted to gain under 4 meV more in the first or 8 meV in the second, and that gain is counted. One that runs out of steps may have up to 50 meV left. The size correction (after Kumagai and Oba) uses a static permittivity of 5.5 to 11.6 by axis.", "Only the nearest neighbours are listed, so longer bonds may be left out.", "The remaining notes are on the crystal's structure and ground state.", "The gap in r²SCAN+rVV10 is typically 20 to 30% too narrow, by our tests.", "With spin–orbit coupling a gap in r²SCAN+rVV10 is usually too narrow, so it needn't be nearer the real one than the gap without."], "caution": "Some of these results are doubtful; see the notes after them.", "values": {"host_band_gap_eV": 3.03, "stable_charges": [0, -1, -3], "transition_levels": [{"charges": "0/-1", "above_valence_band_eV": 1.4, "below_conduction_band_eV": 1.62}, {"charges": "-1/-3", "above_valence_band_eV": 2.85, "below_conduction_band_eV": 0.18}]}, "structure": {"cell": {"a": 5.847, "b": 14.401, "c": 4.086}, "sites": [["Ga", "4g", 0.0168, 0.1875, 0], ["Te", "4g", 0.2417, 0.3455, 0], ["Cl", "4g", 0.2622, 0.0727, 0]], "relaxed_in": "r²SCAN+rVV10", "starting_structure": "a measured one from the Crystallography Open Database"}, "ground_state": {"method": "r²SCAN+rVV10", "program": "our DFT code", "energy_above_hull_meV_per_atom": 0, "magnetic_order": "none"}, "notes_on_the_results": {"notes": ["VASP then ran HSE06 on six of the defect's structures and on the perfect cell, with the atoms held. Those are the states that were stable in r²SCAN or might become so, with any other spin that lay lowest in PBEsol but that neither of the two could hold, and the hybrid hasn't tested any other charge. The valence-band top is the perfect cell's highest level, moved by r²SCAN's step from its k-point to the true top, and the gap of 3.0 eV is HSE06's by our DFT code. These values leave out spin–orbit coupling, which narrows the ground state's gap by 0.16 eV.", "As the Fermi level rises through the gap, the defect's charge goes from 0 to −1, then −3. (0/−1) lies 1.40 eV above the valence-band top and 1.62 eV below the conduction-band bottom. (−1/−3) lies 2.85 eV above the valence-band top and 0.18 eV below the conduction-band bottom. It takes more than one electron at once (negative U), and there the charge −2 lies 0.25 eV higher. No positive state was found to be stable in the gap (though the crossing (+1/0) lies only 0.04 eV inside the valence band).", "Counting from the valence-band top, the study from r²SCAN+rVV10's energies, in the same gap, has (+1/0) at 0.24 eV; (0/−1) at 1.60 eV; (−1/−3) at 2.63 eV.", "At a charge of 0, with three unpaired electrons and 87% of the atoms' spin on one Cr, it has 2 Cl at 2.17 to 2.57 Å and 3 Te at 2.71 to 2.78 Å, where Ga had 1 Cl at 2.19 Å and 3 Te at 2.64 Å, and lies 0.9 Å off the site, and one Te atom has moved 0.7 Å towards the defect's site. At a charge of −1, with four unpaired electrons and 95% of the atoms' spin on one Cr, it has 1 Cl at 2.23 Å and 3 Te at 2.70 to 2.76 Å, where Ga had 1 Cl at 2.19 Å and 3 Te at 2.64 Å. At a charge of −3, with four unpaired electrons and 80% of the atoms' spin on one Cr, it has 1 Cl at 2.32 Å and 3 Te at 2.72 Å, where Ga had 1 Cl at 2.19 Å and 3 Te at 2.64 Å.", "In HSE06 some of the charge is in a band at a charge of +3, so that state is left out.", "Where Cr has a partly filled d or f shell, its levels are less sure, since its structures and spins come from semilocal functionals, and a hybrid too can misplace such a shell. That near the conduction-band bottom, and at so high a charge, (−1/−3) may not lie in the gap at all, given the error of the correction for the cell's size.", "HSE06 often makes so wide a gap too narrow, by a few tenths of an eV or, in the widest, by over 2 eV, so levels may lie further from one edge or both than is given, and one just inside the true gap may be missed.", "The remaining notes are on the crystal's structure and ground state.", "Learned potentials relaxed some other structures of this formula and put them higher, and DFT didn't calculate them, so one may still be lower."]}, "run_times": {"this_property": ["Our DFT code, r²SCAN single point, 2 runs (12 atoms): 10 s (24 k-points) and 18 s (112 k-points) on 4 vCPUs (AMD EPYC).", "Our DFT code, r²SCAN single point with band energies (12 atoms, 24 k-points, bands at 58 k-points): 9 s on 16 vCPUs (AMD EPYC).", "Our DFT code, r²SCAN single point with band energies, 2 runs (12 atoms, 24 k-points): 8 s (bands at 7 k-points) and 17 s (bands at 27 k-points) on 4 vCPUs (AMD EPYC).", "Our DFT code, HSE06 single point with band energies (12 atoms, 24 k-points, bands at 2 k-points): 72 s on 16 vCPUs (AMD EPYC).", "Our DFT code, r²SCAN single point with band energies (12 atoms, 64 k-points, bands at 4 k-points): 17 s on 4 vCPUs (Intel Xeon).", "Our DFT code, r²SCAN DFPT Γ-point phonons, permittivity and Born charges with their ground state (12 atoms, 48 k-points, 210-point k-mesh for the density and further k-points of its own for the field's response): 1.7 min on 16 vCPUs (AMD EPYC).", "pydefect, finite-size charge corrections, 47 runs: 1 to 3 s each on 4 vCPUs, summing to 1.8 min.", "Its runs, timed or not, include those on the perfect crystal, and the semilocal search for the defect's structures."]}}